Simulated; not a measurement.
{"formula": "Ag5Zn8", "space_group": "I-43m", "property": "orbital make-up of the electronic states", "method": {"name": "r²SCAN, with Löwdin's projections of the states", "program": "our DFT code", "known_error": "In our tests on 61 crystals, our DFT code and VASP agreed within 0.05 eV on a centre and 1 point on a share nine times in ten, but another choice of orbitals often changes a share by 10 to 60% of itself, and typically moves a centre by 0.1 eV, or by 0.3 for an early metal's d and 0.7 for a metal's p."}, "notes": ["Our DFT code projects the states on free atoms' orbitals, made orthogonal by Löwdin's method, and our own script averages over energy, so counts and shares are approximate.", "A shell's centre is the mean energy of the middle 80% of its filled states, over all its element's atoms, and its marks are the means around their 10% and 90% points. Its count includes its share of the bonds, so a formally empty shell has one too.", "In our tests against measurement (in arXiv:1505.05245 and arXiv:2007.11150), r²SCAN put the d states of Zn and Cd 1.6 to 3.2 eV too high.", "Energies are from the Fermi level, and states are counted down to −12 eV, or −17 for Zn 3d. A shell may have gaps between its marks, so its centre is a mean and needn't be a level. Weight in a distant band can pull a mark far out, and the centre too.", "Densities of states are of both spins, and are converged to about 5%, except beside narrow peaks and in dips. Those at the Fermi level are averaged over about 0.1 eV, so beside a steep edge they take in its tail."], "caution": "Some of these results are doubtful; see the notes after them.", "structure": {"cell": {"a": 9.29}, "sites": [["Ag", "8c", 0.1796, 0.1796, 0.1796], ["Ag", "12e", 0.3537, 0, 0], ["Zn", "8c", 0.391, 0.391, 0.391], ["Zn", "24g", 0.1856, 0.1856, 0.4703]], "relaxed_in": "r²SCAN", "starting_structure": "a measured one from the Crystallography Open Database"}, "values": {"filled_shells": {"Ag 4d": {"electrons_per_atom": 9.8, "centre_eV": -5.43, "lower_mark_eV": -7.0, "upper_mark_eV": -4.3}, "Zn 3d": {"electrons_per_atom": 10.0, "centre_eV": -7.72, "lower_mark_eV": -8.2, "upper_mark_eV": -7.0}}, "states_at_the_fermi_level_per_eV_per_atom": 0.13, "mean_states_per_eV_per_atom_in_ranges_from_the_fermi_level": {"−1.5 to 0 eV": 0.28, "−0.3 to 0 eV": 0.2, "0 to 0.3 eV": 0.13, "0 to 1.5 eV": 0.19}, "shares_at_the_fermi_level_percent": {"Ag 4d": 5, "Zn 3d": 1, "the rest": 93}, "states_at_the_fermi_level_per_eV_per_atom_of_its_element": {"Ag 4d": 0.018, "Zn 3d": 0.002}}, "ground_state": {"method": "r²SCAN", "program": "our DFT code", "energy_above_hull_meV_per_atom": 16, "magnetic_order": "none"}, "notes_on_the_results": {"notes": ["Within 1.5 eV of the Fermi level the density of states, per eV and atom and averaged over about 0.1 eV, is highest (0.35) at −0.70 eV. Within 1.5 eV of the Fermi level it is lowest (0.087) at +0.45 eV.", "The rest of the states lies in shells that aren't named, such as most elements' outer s, or in no orbital, as between the atoms. At the Fermi level it is so large that the named shells are a poor description. Most metals' empty p shells aren't projected on, so their neighbours' counts and shares take in part of that weight."]}, "run_times": {"this_property": ["Our DFT code, r²SCAN single point with density of states (26 atoms, 6×6×6 k-mesh, 10×10×10 k-mesh for the density of states): 63 s on 16 vCPUs (AMD EPYC)."]}}